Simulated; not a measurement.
{"formula": "KMgCrTe3", "space_group": "P2_1/m", "property": "orbital make-up of the electronic states", "method": {"name": "r²SCAN+rVV10, with Löwdin's projections of the states", "program": "our DFT code", "known_error": "In our tests on 61 crystals, our DFT code and VASP agreed within 0.05 eV on a centre and 1 point on a share nine times in ten, but another choice of orbitals often changes a share by 10 to 60% of itself, and typically moves a centre by 0.1 eV, or by 0.3 for an early metal's d and 0.7 for a metal's p."}, "notes": ["Our DFT code projects the states on free atoms' orbitals, made orthogonal by Löwdin's method, and our own script averages over energy, so counts and shares are approximate.", "A shell's centre is the mean energy of the middle 80% of its filled states, over all its element's atoms, and its marks are the means around their 10% and 90% points. Its count includes its share of the bonds, so a formally empty shell has one too.", "Energies are from the valence-band top, and states are counted down to −17 eV. A shell may have gaps between its marks, so its centre is a mean and needn't be a level. Weight in a distant band can pull a mark far out, and the centre too.", "The shares of the highest filled and the lowest empty state are means over any states that are degenerate with them. Those within 0.3 eV can differ, since a flatter band nearby can outweigh that state.", "The rest of the states lies in shells that aren't named, such as most elements' outer s, or in no orbital, as between the atoms. Most metals' empty p shells aren't projected on, so their neighbours' counts and shares take in part of that weight.", "These states are calculated without spin–orbit coupling, which would split Te 5p.", "The remaining notes are on the crystal's structure and ground state.", "Without a U, the gap in r²SCAN+rVV10 of a compound with moments on an open d shell can be several times too narrow.", "With spin–orbit coupling a gap in r²SCAN+rVV10 is usually too narrow, so it needn't be nearer the real one than the gap without.", "r²SCAN+rVV10 can choose the wrong magnetic order, or give one to a crystal that really has none."], "caution": "The crystal's structure or ground state is in some doubt; see the notes after the results.", "structure": {"cell": {"a": 8.793, "b": 4.23, "c": 10.476, "beta": 109.87}, "sites": [["K", "2e", 0.2314, 0.25, 0.2553], ["Mg", "2e", 0.0872, 0.25, 0.6186], ["Cr", "2e", 0.6739, 0.25, 0.1375], ["Te", "2e", 0.1179, 0.25, 0.8825], ["Te", "2e", 0.5312, 0.25, 0.8643], ["Te", "2e", 0.754, 0.25, 0.4488]], "relaxed_in": "r²SCAN+rVV10", "starting_structure": "a calculated one from the Alexandria database"}, "values": {"filled_shells": {"K 3p": {"electrons_per_atom": 6.0, "centre_eV": -14.61, "lower_mark_eV": -14.7, "upper_mark_eV": -14.6}, "Cr 3d": {"electrons_per_atom": 4.8, "centre_eV": -2.23, "lower_mark_eV": -3.8, "upper_mark_eV": -1.3}, "Te 5s": {"electrons_per_atom": 1.8, "centre_eV": -11.05, "lower_mark_eV": -11.7, "upper_mark_eV": -9.1}, "Te 5p": {"electrons_per_atom": 4.9, "centre_eV": -2.6, "lower_mark_eV": -4.3, "upper_mark_eV": -1.1}}, "shares_within_0.3_eV_of_the_valence_band_top_percent": {"Te 5p": 91, "Cr 3d": 3, "Te 5s": 1, "the rest": 5}, "shares_within_0.3_eV_of_the_conduction_band_bottom_percent": {"Cr 3d": 42, "Te 5p": 41, "Te 5s": 5, "the rest": 12}, "shares_of_the_highest_filled_state_percent": {"Te 5p": 95, "Cr 3d": 1, "the rest": 4}, "shares_of_the_lowest_empty_state_percent": {"Cr 3d": 44, "Te 5p": 35, "Te 5s": 4, "the rest": 17}, "other_spins_edge_below_the_valence_band_top_eV": 0.22, "other_spins_edge_above_the_conduction_band_bottom_eV": 1.21, "top_and_bottom_have_opposite_spins": false}, "ground_state": {"method": "r²SCAN+rVV10", "program": "our DFT code", "energy_above_hull_meV_per_atom": 46, "magnetic_order": "ferromagnetic", "kind_of_order_is_decided_in_this_method": false}, "notes_on_the_results": {"notes": ["The highest energy at which K 3p holds most of the states is −14.51 eV, and the next band begins 2.15 eV above that.", "The remaining notes are on the crystal's structure and ground state.", "The magnetic order is undecided, since the lowest states are too close to rank with confidence.", "The gap depends on the order: in r²SCAN+rVV10 and on the same k-points, another state, with opposed spins and no net moment, has a gap that is 0.09 eV wider."]}, "run_times": {"this_property": ["Our DFT code, r²SCAN+rVV10 single point with density of states (12 atoms, 84 k-points, 546-point k-mesh for the density of states, spin-polarised): 2.0 min on 16 vCPUs (Intel Xeon)."]}}